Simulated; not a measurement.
{"formula": "SrCr2As2", "space_group": "I4/mmm", "property": "plasma frequency and Fermi velocity", "method": {"name": "r²SCAN", "program": "The DFT code and BoltzTraP2 26.3.1", "known_error": "In our tests on 28 metals, its plasma frequencies missed the measured ones by 13% in the median and were mostly too high, most of all in the magnets Fe and FeSn, at 1.7 and 2.6 times the measured."}, "notes": ["BoltzTraP2 interpolated the bands from 624 irreducible k-points. The sums over the Fermi surface are at 300 K, without spin–orbit coupling. The plasma frequency is Drude's, unscreened. All electrons are taken to have one mean free path λ, which isn't calculated. Correlations that make electrons heavier are left out.", "These are the figures of the magnetic order that is given, and can change much with that order.", "The remaining notes are on the crystal's structure and ground state.", "r²SCAN can give a metal moments that are too large, or that the real one lacks, and can choose the wrong order.", "r²SCAN's large moments on Cr made several metals' volumes over 5% too large in our tests."], "values": {"plasma_frequency_eV": 3.23, "rms_fermi_velocity_1e5_m_per_s": 4.04, "resistivity_times_mean_free_path_1e-16_ohm_m2": 19.7, "lowest_plasma_frequency_eV": 2.1, "highest_plasma_frequency_eV": 3.66, "resistivity_times_mean_free_path_along_best_axis_1e-16_ohm_m2": 15.0, "resistivity_times_mean_free_path_along_worst_axis_1e-16_ohm_m2": 52.1}, "structure": {"cell": {"a": 4.092, "c": 12.479}, "sites": [["Sr", "2a", 0, 0, 0], ["Cr", "4d", 0, 0.5, 0.25], ["As", "4e", 0, 0, 0.3677]], "relaxed_in": "r²SCAN", "starting_structure": "a calculated one from the Materials Project"}, "ground_state": {"method": "r²SCAN", "program": "dft", "energy_above_hull_meV_per_atom": 0, "magnetic_order": "antiferromagnetic"}, "notes_on_the_results": {"notes": ["The plasma frequency is 3.66 eV in the ab plane and 2.10 along c, with a root mean square of 3.23.", "The resistivity times λ is 15.0 × 10⁻¹⁶ Ω m² in the ab plane and 52.1 along c, with a harmonic mean of 19.7."]}, "run_times": {"this_property": ["r²SCAN single point with band energies, 7 runs (10 atoms, 432 k-points, spin-polarised): from 12 s (bands at 50 k-points) to 45 s (bands at 320 k-points) on 16 vCPUs, summing to 3.4 min.", "BoltzTraP2, band interpolation and Boltzmann transport, 4 runs (10 atoms, 12 bands): from 4 s (50 irreducible k-points) to 6 s (624 irreducible k-points) on 4 vCPUs, summing to 19 s.", "Together these used 55 vCPU-minutes."]}}